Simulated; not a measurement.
{"film": "amorphous InGaZnO₄ (cooled at 3 K/ps)", "defect": "one added H", "series": "Added H atoms in amorphous InGaZnO₄ (cooled at 3 K/ps), from site to site", "method": "Plane-wave PAW DFT in our DFT code, at the one k-point (¼, ¼, ¼) and at the film's own fixed lattice. r²SCAN found the structures, with the middle of a smooth cutoff at 330 eV in the searches and then at 540 eV. HSE06, DD-PBE0 and HISS are single points at those structures, at 510 eV. DD-PBE0 has 1/ε∞ = 0.275 of exact exchange, by the film's calculated ε∞, and HISS is a double range-separated hybrid. An even number of electrons was relaxed without spin, and then tested for a lower magnetic state in r²SCAN, but in the hybrids only at saddles with a narrow gap. \"HSE06, relaxed\" is no single point, but has each structure converged again in HSE06. At each charge DFT relaxed starting structures about the site, and for a full shell that stayed there a learned potential proposed more. The lowest form at the site was taken, which needn't be the lowest in the cell. Where hops were searched, it then settled, step by step, into any lower minimum that it reaches with its electrons kept, either over less than 0.2 eV or, if that minimum is no hop away, by a way no higher than its lowest hop. Values are for the settled form unless they say otherwise. H was searched throughout one sphere, of radius 3.5 Å about an O, so its forms lie at different places. At +1 it's a hydroxyl. At −1 it was searched as H⁻ on metal, and separately as a hydroxyl beside two electrons that metals trap within 4.2 Å of the H, and a level takes the lower of those in each method unless it says otherwise. That second search mostly began by drawing two metals together as the O between them made way. It had no learned potential, hops or settling, so how fast its form arises is unknown, and charge 0 wasn't started from it. A hop moves an O or H by over 1.5 Å to another site, or changes what an H is bonded to. It keeps any trapped electrons at every minimum and saddle on its way, and in r²SCAN has a barrier back of at least 0.15 eV. Its barrier is r²SCAN's highest saddle over the start, with no zero-point energy or correction for images. Where it has several, those within 0.1 eV of that one were tested too, and some lower ones, as where its prefactor is large. Its rate adds the waiting time over any of them that lengthens the wait by a quarter or more in some method. An untested one may still be the slowest. A rate is along that one way, and counts no time in any minimum but the start. A hop's end may fall further. A single hop may be undone, so these aren't the activation energies of diffusion. Climbing-image nudged elastic bands (NEBs) ran towards the likeliest neighbouring minima. A saddle was sought at each hump, and any that converged was relaxed down both sides, until saddles, or NEBs with no hump, joined the two ends, or a few rounds had run. The lowest hops found are given, with each sort of end in turn. Rates are from harmonic transition-state theory with quantum modes and no thermal expansion, times Skodje and Truhlar's tunnelling factor for a parabolic barrier. A prefactor is one saddle's rate divided by exp(−barrier/kT), so it includes the zero-point energy, which the barrier leaves out. Every method's rate has r²SCAN's prefactor, in which any other mode within 15 cm⁻¹ of zero counts as 15. The modes are the whole cell's, at the lower cutoff. Structures and charges are r²SCAN's. In, Ga and Zn count as bonded to O within 2.65, 2.35 and 2.5 Å, and to H within 2.45, 2.2 and 2.25. A bond to O is broken or made if it passes that by 0.15 Å on both sides. Coordinates are in Å from the O, the vacant site, the H or the middle of two H.", "film's_making": "The film is modelled by 8 cubic, periodic and stoichiometric cells of 168 atoms, with no surface and no hydrogen of their own. A learned potential cooled each from a melt, at 3 K/ps from 1,900 to 700 K, at no pressure. r²SCAN relaxed the cells to zero pressure, though a cube keeps a shear stress of about 1 GPa, and aged them: it put a vacancy (neutral, and +2) or a proton at each O, or a hydride beside each metal atom, relaxed, undid that and relaxed again, and kept any form that was over 0.04 eV lower with no O–O or metal–metal bond. A wider search can still find lower ones. A sputtered or ALD film isn't made so, and its structure may differ.", "known_errors": "At 34 sites r²SCAN's search was repeated with twice the effort and another seed. Of their 50 lowest barriers, 37 stayed within 0.05 eV. The rest moved by a median of 24%, and three several-fold, mostly as the defect began in another form. At the full cutoff and with opposite finite differences, 12 hops' r²SCAN prefactors moved by 0.08 of a decade (root mean square; 20%), but the harmonic approximation itself wasn't tested. Converged again in cells eight times as large, in r²SCAN at the lower cutoff, 61 barriers moved by 0.10 eV (root mean square; 12% of their mean), and most where the defect rearranges the film widely. Nine more had saddles whose filled level lay over r²SCAN's conduction edge or within 0.3 eV of it, and at least four of those ionised. Even with their electrons kept at the defect, the nine fell by 25% on average (17% in HSE06 at those structures), and two by over 75%. At the same structures, 31 r²SCAN barriers differed in VASP by 0.05 eV (root mean square; 6%). Against the RPA at the same structures, 36 barriers of defects with H were on average 12% lower in r²SCAN, and 7 to 8% in HSE06 and DD-PBE0, while HISS's scattered by 12%. For 24 of bare vacancies, the root mean square difference was 5% in HSE06 and DD-PBE0, 10% in r²SCAN and 14% in HISS. ", "lab_check": "We found no measurement of single hops in a film, or of H⁻'s, so only H⁺'s long-range diffusion was tested. For H⁺ in crystalline In₂O₃, HSE06's diffusivity at 450 °C was 6 times the measured one, within our bar of 30 times, but its activation energy was 44% (0.21 eV) too high, which misses our bar of 25%. In amorphous InGaZnO₄, HSE06's diffusivity (a geometric mean of eight cells) was off from four measured ones by a factor of 12 (from the logarithms' root mean square), within the bar of 30, being about 12 times too low at 100 °C and 19 times too high at 400. Its activation energy was 54% (0.44 eV) over the slope through those four, which misses the bar of 25%, and the other methods' were 46 to 68% over. The search was widened after the first comparison, in which HSE06 had a factor of 14 and 61%. The four are from one study, by way of a later paper's figure, of films rich in H whose ratio we took to be 1:1:1, and don't lie on one line: deuterium's slope up to 200 °C is 0.89 eV, and H's from 300 °C is 1.29. In crystalline ZnO, where we set no bar as measured slopes disagree, HSE06's diffusivity at 300 °C was about 85 times two measured ones, which traps may lower. Models of films' anneals and transistors' drift that were built on like calculations have missed their tests against measurements.", "cell": {"atoms": "In24 Ga24 Zn24 O96", "side_Å": 12.76, "film's_density_g/cm³": 5.88}, "site": "cell 4, site 88, an O that was chosen at random, apart from its cell's others", "charges": [{"charge": "+1", "start": {"hydrogen_is": "a hydroxyl", "hydrogen": [{"nearest_O_Å": 0.978, "next_O_Å": 1.84, "between_those_O_Å": 2.64, "nearest_O's_metals": "Ga at 1.90 Å (4 O), Ga at 2.03 Å (5 O)", "Bader_charge_e": 0.62}]}, "search": "18 relaxations at neighbouring places, 28 NEBs and 41 saddles", "hops": [{"hop": "the proton moves to another O", "saddles_on_the_way": 2, "H_moves_Å": [3.72], "film's_change": {"furthest_move": "O by 0.53 Å", "move_over_0.5_Å": "1 O and 1 Ga"}, "saddle": {"its_unstable_mode_moves_most": "H", "hydrogen": [{"nearest_O_Å": 1.142, "next_O_Å": 1.36, "between_those_O_Å": 2.47, "nearest_O's_metals": "Ga at 1.85 Å (4 O), Zn at 2.05 Å (4 O), Zn at 2.09 Å (4 O)", "Bader_charge_e": 0.61}], "atoms_within_3.5_Å_of_the_moving_H_xyz": "H 0.00 0.00 0.00; O 0.70 0.74 0.51; O -0.51 -0.98 -0.78; Ga 1.64 0.98 -1.07; Ga -2.17 -0.90 0.07; Ga 0.96 -2.12 -0.73; Zn 1.70 -0.61 1.75; O -1.67 -0.70 1.81; O 2.31 -0.81 -1.12; O 1.07 -2.34 1.09; O 0.94 0.67 -2.73; Zn 0.99 2.53 1.48; O -2.80 0.11 -1.35; Zn -1.68 1.23 2.36; O -0.74 2.73 -1.82", "imaginary_wavenumber_cm⁻¹": 652}, "end": {"hydrogen_is": "a hydroxyl", "hydrogen": [{"nearest_O_Å": 1.015, "next_O_Å": 1.65, "between_those_O_Å": 2.64, "nearest_O's_metals": "Ga at 1.86 Å (4 O), Zn at 2.04 Å (4 O), Zn at 2.14 Å (4 O)", "Bader_charge_e": 0.63}]}, "end_over_the_start_eV": {"r²SCAN": 0.22, "HSE06": 0.22, "DD-PBE0": 0.22, "HISS": 0.17, "HSE06, relaxed": 0.22}, "barrier_eV": {"r²SCAN": 0.69, "HSE06": 0.69, "DD-PBE0": 0.69, "HISS": 0.68, "HSE06, relaxed": 0.69}, "barrier's_range_across_methods": {"eV": 0.02, "percent_of_their_mean": 2}, "zero-point_change_eV": -0.1, "rates": {"100 °C": {"prefactor_THz": 130.0, "log10_of_the_rate_per_second": {"r²SCAN": 4.8, "HSE06": 4.8, "DD-PBE0": 4.7, "HISS": 5.0, "HSE06, relaxed": 4.8}, "range_in_decades": 0.2, "H's_rate_over_D's": 3.6}, "250 °C": {"prefactor_THz": 49.0, "log10_of_the_rate_per_second": {"r²SCAN": 7.1, "HSE06": 7.0, "DD-PBE0": 7.0, "HISS": 7.2, "HSE06, relaxed": 7.0}, "range_in_decades": 0.2, "H's_rate_over_D's": 2.6}, "400 °C": {"prefactor_THz": 29.0, "log10_of_the_rate_per_second": {"r²SCAN": 8.3, "HSE06": 8.3, "DD-PBE0": 8.3, "HISS": 8.4, "HSE06, relaxed": 8.3}, "range_in_decades": 0.1, "H's_rate_over_D's": 2.1}}}, {"hop": "the proton moves to another O", "saddles_on_the_way": 1, "H_moves_Å": [1.21], "film's_change": {"furthest_move": "Ga by 0.54 Å", "move_over_0.5_Å": "1 Ga"}, "saddle": {"its_unstable_mode_moves_most": "H", "hydrogen": [{"nearest_O_Å": 1.09, "next_O_Å": 1.4, "between_those_O_Å": 2.32, "nearest_O's_metals": "Ga at 1.99 Å (5 O), In at 2.11 Å (6 O), In at 2.21 Å (6 O)", "Bader_charge_e": 0.63}], "atoms_within_3.5_Å_of_the_moving_H_xyz": "H 0.00 0.00 0.00; O 0.84 -0.63 -0.27; O -0.19 1.31 0.45; Ga 1.67 0.78 0.86; O -2.14 -0.13 -0.74; In 1.10 -0.55 -2.37; In -1.72 1.84 -1.46; Ga -1.54 2.00 1.54; Ga -1.82 -1.74 -1.56; O -1.30 -2.81 -0.10; O 1.48 0.71 2.68; Zn -1.31 -2.14 1.91; In 2.04 -2.42 0.21; O -0.33 1.04 -3.03; O 1.04 -2.44 2.13; O -0.56 -1.83 -2.88; O 3.20 -0.77 1.10", "imaginary_wavenumber_cm⁻¹": 501}, "end": {"hydrogen_is": "a hydroxyl", "hydrogen": [{"nearest_O_Å": 0.981, "next_O_Å": 2.1, "between_those_O_Å": 3.0, "nearest_O's_metals": "Ga at 1.97 Å (4 O), In at 2.18 Å (6 O), In at 2.28 Å (6 O)", "Bader_charge_e": 0.61}]}, "end_over_the_start_eV": {"r²SCAN": 0.46, "HSE06": 0.5, "DD-PBE0": 0.5, "HISS": 0.48, "HSE06, relaxed": 0.5}, "barrier_eV": {"r²SCAN": 0.72, "HSE06": 0.77, "DD-PBE0": 0.79, "HISS": 0.86, "HSE06, relaxed": 0.77}, "barrier's_range_across_methods": {"eV": 0.14, "percent_of_their_mean": 18}, "zero-point_change_eV": -0.12, "rates": {"100 °C": {"prefactor_THz": 350.0, "log10_of_the_rate_per_second": {"r²SCAN": 4.9, "HSE06": 4.2, "DD-PBE0": 3.9, "HISS": 2.9, "HSE06, relaxed": 4.1}, "range_in_decades": 1.9, "H's_rate_over_D's": 2.9}, "250 °C": {"prefactor_THz": 140.0, "log10_of_the_rate_per_second": {"r²SCAN": 7.2, "HSE06": 6.7, "DD-PBE0": 6.6, "HISS": 5.8, "HSE06, relaxed": 6.7}, "range_in_decades": 1.4, "H's_rate_over_D's": 2.2}, "400 °C": {"prefactor_THz": 84.0, "log10_of_the_rate_per_second": {"r²SCAN": 8.6, "HSE06": 8.2, "DD-PBE0": 8.0, "HISS": 7.5, "HSE06, relaxed": 8.2}, "range_in_decades": 1.1, "H's_rate_over_D's": 1.9}}}, {"hop": "the proton moves to another O", "saddles_on_the_way": 2, "H_moves_Å": [3.04], "film's_change": {"furthest_move": "Ga by 0.46 Å"}, "saddle": {"its_unstable_mode_moves_most": "H", "hydrogen": [{"nearest_O_Å": 1.222, "next_O_Å": 1.23, "between_those_O_Å": 2.26, "nearest_O's_metals": "Ga at 1.87 Å (4 O), Ga at 1.92 Å (4 O), In at 2.56 Å (6 O)", "Bader_charge_e": 0.59}], "atoms_within_3.5_Å_of_the_moving_H_xyz": "H 0.00 0.00 0.00; O 0.54 -1.07 0.25; O -1.16 0.40 0.02; Ga -0.91 -0.83 1.49; In -1.01 -1.04 -1.79; O 2.06 0.85 -1.33; O -0.38 0.78 -2.75; Ga 2.17 -1.92 0.58; In -1.54 2.52 0.09; Ga 0.82 2.04 -2.00; Ga 2.69 1.22 0.37; O 1.94 1.09 1.99; O 0.47 2.97 -0.48; O -0.42 -0.52 3.17; O -1.30 -2.90 -0.85; O -2.47 -1.80 1.52", "imaginary_wavenumber_cm⁻¹": 1235}, "end": {"hydrogen_is": "a hydroxyl", "hydrogen": [{"nearest_O_Å": 0.975, "next_O_Å": 2.0, "between_those_O_Å": 2.42, "nearest_O's_metals": "Ga at 1.95 Å (4 O), In at 2.17 Å (6 O), In at 2.50 Å (6 O)", "Bader_charge_e": 0.57}]}, "end_over_the_start_eV": {"r²SCAN": 0.49, "HSE06": 0.43, "DD-PBE0": 0.42, "HISS": 0.35, "HSE06, relaxed": 0.43}, "barrier_eV": {"r²SCAN": 0.95, "HSE06": 0.93, "DD-PBE0": 0.94, "HISS": 0.95, "HSE06, relaxed": 0.93}, "barrier's_range_across_methods": {"eV": 0.02, "percent_of_their_mean": 2}, "zero-point_change_eV": -0.1, "rates": {"100 °C": {"prefactor_THz": 230.0, "log10_of_the_rate_per_second": {"r²SCAN": 1.5, "HSE06": 1.8, "DD-PBE0": 1.7, "HISS": 1.6, "HSE06, relaxed": 1.8}, "range_in_decades": 0.2, "H's_rate_over_D's": 6.4}, "250 °C": {"prefactor_THz": 54.0, "log10_of_the_rate_per_second": {"r²SCAN": 4.6, "HSE06": 4.7, "DD-PBE0": 4.7, "HISS": 4.6, "HSE06, relaxed": 4.7}, "range_in_decades": 0.2, "H's_rate_over_D's": 3.3}, "400 °C": {"prefactor_THz": 28.0, "log10_of_the_rate_per_second": {"r²SCAN": 6.3, "HSE06": 6.5, "DD-PBE0": 6.4, "HISS": 6.4, "HSE06, relaxed": 6.5}, "range_in_decades": 0.1, "H's_rate_over_D's": 2.5}}}]}, {"charge": "−1", "start": {"hydrogen_is": "H on metal", "hydrogen": [{"nearest_O_Å": 2.39, "its_metals": "Zn at 1.54 Å (3 O)", "Bader_charge_e": -0.39}]}, "search": "22 relaxations at neighbouring places, 16 NEBs and 19 saddles", "ionising": "It can give electrons to the conduction band, as it becomes a hydroxyl. In r²SCAN the lowest such way found has its top 0.63 eV over the start. That is only an upper bound, and has no rate, since the band lies well over its true edge at this k-point. That way is lower than any hop that was found at this charge, so in r²SCAN it would probably ionise first.", "hops": [{"hop": "H moves among the metals", "saddles_on_the_way": 2, "H_moves_Å": [3.03], "film's_change": {"furthest_move": "O by 1.33 Å", "move_over_0.5_Å": "1 O, 3 Zn and 1 In", "bonds_broken": "1 In–O and 3 Zn–O", "bonds_made": "4 Zn–O"}, "saddle": {"its_unstable_mode_moves_most": "H", "hydrogen": [{"nearest_O_Å": 2.166, "its_metals": "Zn at 1.70 Å (4 O), Ga at 1.97 Å (4 O), In at 2.44 Å (6 O)", "Bader_charge_e": -0.42}], "atoms_within_3.5_Å_of_the_moving_H_xyz": "H 0.00 0.00 0.00; Zn -1.57 0.33 0.55; Ga 0.38 1.50 -1.21; O 1.05 -1.74 0.75; O -1.56 0.69 -1.49; O 1.14 1.94 0.40; In 2.00 0.17 1.39; Ga -1.38 -0.85 -2.42; Zn 1.00 -2.68 -0.98; O -1.18 -2.40 -1.42; O -1.71 0.82 2.50; O 1.78 1.07 -2.42; O -2.80 -1.29 1.15; O -2.46 2.40 0.30", "imaginary_wavenumber_cm⁻¹": 176}, "end": {"hydrogen_is": "H on metal", "hydrogen": [{"nearest_O_Å": 2.334, "its_metals": "Zn at 1.75 Å (4 O), In at 1.86 Å (4 O)", "Bader_charge_e": -0.44}]}, "end_over_the_start_eV": {"r²SCAN": 0.72, "HSE06": 0.71, "DD-PBE0": 0.73, "HISS": 0.81, "HSE06, relaxed": 0.71}, "barrier_eV": {"r²SCAN": 1.58, "HSE06": 1.59, "DD-PBE0": 1.61, "HISS": 1.78, "HSE06, relaxed": 1.59}, "barrier's_range_across_methods": {"eV": 0.19, "percent_of_their_mean": 12}, "zero-point_change_eV": -0.04, "rates": {"100 °C": {"prefactor_THz": 14.0, "log10_of_the_rate_per_second": {"r²SCAN": -8.2, "HSE06": -8.3, "DD-PBE0": -8.7, "HISS": -10.9, "HSE06, relaxed": -8.3}, "range_in_decades": 2.6, "H's_rate_over_D's": 1.3}, "250 °C": {"prefactor_THz": 11.0, "log10_of_the_rate_per_second": {"r²SCAN": -2.2, "HSE06": -2.2, "DD-PBE0": -2.5, "HISS": -4.1, "HSE06, relaxed": -2.2}, "range_in_decades": 1.9, "H's_rate_over_D's": 1.2}, "400 °C": {"prefactor_THz": 10.0, "log10_of_the_rate_per_second": {"r²SCAN": 1.2, "HSE06": 1.1, "DD-PBE0": 0.9, "HISS": -0.3, "HSE06, relaxed": 1.1}, "range_in_decades": 1.5, "H's_rate_over_D's": 1.2}}}, {"hop": "H moves among the metals", "saddles_on_the_way": 2, "H_moves_Å": [4.07], "film's_change": {"furthest_move": "Zn by 1.18 Å", "move_over_0.5_Å": "3 Zn and 1 O", "bonds_broken": "3 Zn–O", "bonds_made": "5 Zn–O"}, "saddle": {"its_unstable_mode_moves_most": "H", "hydrogen": [{"nearest_O_Å": 2.311, "its_metals": "Ga at 1.59 Å (3 O), Zn at 2.08 Å (4 O)", "Bader_charge_e": -0.4}], "atoms_within_3.5_Å_of_the_moving_H_xyz": "H 0.00 0.00 0.00; Ga 1.27 -0.03 -0.95; Zn -1.30 -1.45 0.75; O -1.36 -1.50 -1.12; O -2.21 0.51 0.52; O 2.24 0.01 0.70; Zn -1.21 2.09 0.05; O 0.49 0.77 -2.48; Zn 1.56 1.84 1.24; O 0.65 2.86 -0.24; O 0.30 1.33 2.66; Zn -2.84 -0.11 -1.22; O -1.13 -1.21 2.64; O 2.39 -0.84 -2.17", "imaginary_wavenumber_cm⁻¹": 187}, "end": {"hydrogen_is": "H on metal", "hydrogen": [{"nearest_O_Å": 2.268, "its_metals": "Zn at 1.64 Å (4 O), Ga at 1.75 Å (4 O), Zn at 2.11 Å (4 O)", "Bader_charge_e": -0.45}]}, "end_over_the_start_eV": {"r²SCAN": 0.87, "HSE06": 0.88, "DD-PBE0": 0.9, "HISS": 1.01, "HSE06, relaxed": 0.88}, "barrier_eV": {"r²SCAN": 1.8, "HSE06": 1.78, "DD-PBE0": 1.79, "HISS": 1.89, "HSE06, relaxed": 1.77}, "barrier's_range_across_methods": {"eV": 0.12, "percent_of_their_mean": 7}, "zero-point_change_eV": 0.0, "rates": {"100 °C": {"prefactor_THz": 4.5, "log10_of_the_rate_per_second": {"r²SCAN": -11.7, "HSE06": -11.3, "DD-PBE0": -11.5, "HISS": -12.9, "HSE06, relaxed": -11.3}, "range_in_decades": 1.6, "H's_rate_over_D's": 1.1}, "250 °C": {"prefactor_THz": 5.0, "log10_of_the_rate_per_second": {"r²SCAN": -4.6, "HSE06": -4.4, "DD-PBE0": -4.5, "HISS": -5.5, "HSE06, relaxed": -4.4}, "range_in_decades": 1.1, "H's_rate_over_D's": 1.1}, "400 °C": {"prefactor_THz": 5.2, "log10_of_the_rate_per_second": {"r²SCAN": -0.8, "HSE06": -0.6, "DD-PBE0": -0.7, "HISS": -1.5, "HSE06, relaxed": -0.6}, "range_in_decades": 0.9, "H's_rate_over_D's": 1.1}}}]}], "note_on_the_runs": "A run of rough relaxations has up to four, with the time of all and the steps of the longest.", "run_times": ["rough r²SCAN relaxations of a search, in our DFT code, 11 runs (169 atoms): 129 to 515 s each on 8 vCPUs (AMD EPYC).", "rough r²SCAN bands, with their saddles and descents, in our DFT code, 44 runs (169 atoms): 113 to 1,911 s each on 8 vCPUs (AMD EPYC).", "r²SCAN saddle search and single point, in our DFT code, 6 runs (169 atoms): 241 to 367 s each on 8 vCPUs (AMD EPYC, Intel Xeon).", "single points in HSE06, DD-PBE0, HISS, with the search for lower states, in our DFT code, 10 runs (169 atoms): 38 to 48 s each on one H200.", "HSE06 saddle search and single point, in our DFT code, 5 runs (169 atoms): 24 to 54 s each on one H200.", "r²SCAN relaxation and single point, in our DFT code, 5 runs (169 atoms): 229 to 257 s each on 8 vCPUs (AMD EPYC).", "HSE06 relaxation and single point, in our DFT code, 5 runs (169 atoms): 20 to 31 s each on one H200.", "the whole cell's rough r²SCAN force constants, by finite differences, in our DFT code, 7 runs (169 atoms): 166 to 219 s each on one H200."]}